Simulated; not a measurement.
{"formula": "C5H5N2NaO4", "space_group": "P-1", "property": "electronic permittivity and Born charges", "method": {"name": "HSE06 perturbation theory, with the ions held, on the structure from r²SCAN+rVV10", "program": "dft", "known_error": "In our tests of HSE06 on 19 crystals without moments, the electronic permittivity was typically 2% from the measured one, and at worst 35% too low, but no tested crystal was molecular or hydrogen-bonded."}, "notes": ["The indices and the reflectance, at normal incidence, hold well below the gap and above the vibrations, and the polarisability is by Clausius and Mossotti's relation. A single permittivity is a mean over directions, and the single index and the reflectance follow from the mean electronic permittivity. The principal indices are listed lowest first, and the birefringence is their spread.", "Tensors have x along a and y in the plane of a and b, and a Born tensor is that of the atom at its site's listed position, with a row for each direction of the field. An element's sites are numbered in the structure's order.", "The structure's stability wasn't tested in HSE06.", "The remaining notes are on the crystal's structure and ground state.", "The gap in r²SCAN+rVV10 is typically 20 to 30% too narrow, by our tests."], "structure": {"cell": {"a": 3.508, "b": 10.077, "c": 10.629, "alpha": 108.53, "beta": 99.58, "gamma": 94.17}, "sites": [["Na", "2i", 0.2467, 0.1107, 0.4249], ["C", "2i", 0.3902, 0.2204, 0.163], ["C", "2i", 0.4081, 0.1719, 0.8702], ["C", "2i", 0.4338, 0.7071, 0.0247], ["C", "2i", 0.4417, 0.6819, 0.8878], ["C", "2i", 0.4395, 0.1669, 0.7379], ["O", "2i", 0.0896, 0.4627, 0.8227], ["O", "2i", 0.1829, 0.719, 0.513], ["O", "2i", 0.2752, 0.5356, 0.6678], ["O", "2i", 0.306, 0.0643, 0.6321], ["N", "2i", 0.2532, 0.1399, 0.2055], ["N", "2i", 0.2606, 0.5548, 0.7899], ["H", "2i", 0.0461, 0.6417, 0.4327], ["H", "2i", 0.2403, 0.6709, 0.5789], ["H", "2i", 0.2589, 0.0812, 0.8843], ["H", "2i", 0.2863, 0.6208, 0.0464], ["H", "2i", 0.4054, 0.738, 0.2703]], "relaxed_in": "r²SCAN+rVV10", "starting_structure": "a measured one from the Crystallography Open Database"}, "values": {"electronic_permittivity": 2.83, "refractive_index": 1.68, "principal_refractive_indices": [1.41, 1.681, 1.914], "birefringence": 0.504, "reflectance_below_the_gap": 0.065, "electronic_polarisability_Å3_per_formula_unit": 15.7, "electronic_permittivity_tensor": [[2.17, 0.35, -0.02], [0.35, 2.73, 0.28], [-0.02, 0.28, 3.57]], "born_charges_e": [{"site": "Na", "mean": 1.37, "tensor": [[1.05, 0.08, -0.07], [0.01, 1.27, 0.04], [-0.03, 0.22, 1.8]]}, {"site": "C1", "mean": 0.6, "tensor": [[0.64, 0.4, -0.13], [0.42, 0.97, -0.3], [-0.18, -0.48, 0.17]]}, {"site": "C2", "mean": -0.94, "tensor": [[-0.23, 0.13, 0.02], [0.19, -0.11, -0.53], [0.19, -0.19, -2.48]]}, {"site": "C3", "mean": 0.74, "tensor": [[0.02, -0.1, -0.09], [-0.08, 0, 0.38], [-0.05, 0.52, 2.21]]}, {"site": "C4", "mean": -1.03, "tensor": [[-0.32, -0.32, -0.11], [-0.37, -0.8, -0.65], [0.01, -0.45, -1.98]]}, {"site": "C5", "mean": 1.69, "tensor": [[0.35, 0.28, 0.01], [0.22, 0.9, 0.94], [-0.13, 0.55, 3.82]]}, {"site": "O1", "mean": -1.12, "tensor": [[-0.85, -0.76, 0.14], [-0.83, -1.95, 0.26], [-0.09, -0.28, -0.57]]}, {"site": "O2", "mean": -1.16, "tensor": [[-0.87, -0.01, -0.03], [-0.02, -0.8, -0.08], [-0.12, 0.03, -1.81]]}, {"site": "O3", "mean": -1.34, "tensor": [[-0.48, -0.13, 0.02], [-0.17, -0.7, -0.27], [0.15, 0.13, -2.85]]}, {"site": "O4", "mean": -1.75, "tensor": [[-0.68, -0.17, -0.06], [-0.16, -1.31, -0.77], [-0.29, -1.32, -3.27]]}, {"site": "N1", "mean": -0.76, "tensor": [[-0.72, -0.26, 0.08], [-0.25, -1.01, 0.17], [0.1, 0.22, -0.57]]}, {"site": "N2", "mean": 2.15, "tensor": [[0.83, 0.96, 0.05], [1.08, 2.36, 0.65], [0.15, 1.14, 3.28]]}, {"site": "H1", "mean": 0.65, "tensor": [[0.41, 0.07, 0.11], [0.12, 0.47, 0.3], [0.25, 0.43, 1.08]]}, {"site": "H2", "mean": 0.57, "tensor": [[0.35, -0.05, 0.02], [-0.03, 0.38, -0.16], [0.04, -0.55, 0.99]]}, {"site": "H3", "mean": 0.13, "tensor": [[0.2, -0.05, 0.06], [-0.07, 0.16, 0.08], [0.03, 0.05, 0.02]]}, {"site": "H4", "mean": 0.16, "tensor": [[0.21, 0, -0.03], [0.01, 0.2, -0.08], [0.01, 0, 0.08]]}, {"site": "H5", "mean": 0.06, "tensor": [[0.11, -0.07, 0.02], [-0.08, -0.04, 0.01], [-0.02, -0.04, 0.1]]}]}, "ground_state": {"method": "r²SCAN+rVV10", "program": "dft", "energy_above_hull_meV_per_atom": 417, "magnetic_order": "none"}, "notes_on_the_results": {"notes": ["Light that passes straight through the layers has indices of 1.451 and 1.804, which differ by 0.353."]}, "run_times": {"this_property": ["HSE06 single point (34 atoms, 16 k-points): 12 s on 16 vCPUs (AMD EPYC).", "HSE06 DFPT permittivity and Born charges with their ground state (34 atoms, 16 k-points, further k-points of its own for the field's response): 4.0 min on 16 vCPUs (Intel Xeon).", "Together these used 68 vCPU-minutes."]}}